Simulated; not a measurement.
{"material": "amorphous SiO₂/largely crystalline HfO₂ with an oxide layer of 50% Be and 50% Ra", "family": "dipole layers between amorphous silica and largely crystalline hafnia", "design": {"dopant": "Ra", "codopant": "Be", "share": 50}, "added_cations_1e14_per_cm2": {"Be": 3.63, "Ra": 3.63}, "method": "Learned potentials made this structure. NEP89 quenched the two films, and PET-MAD relaxed them, and then, with every mass set to 25 u, melted the middle of the stack at 5000 K, held it at 3200 K for 4.5 ps, cooled it to 1400 K in 9 ps and then to 100 K, and relaxed it. r²SCAN at 500 eV (PAW, Γ point, dipole correction) then relaxed it for up to 12 steps, towards 0.12 eV/Å. Atoms tagged 0 stayed where the potentials put them, and those tagged 2 moved as one body. The undoped stacks' and crystalline oxides' values were calculated beforehand in the DFT code, with the same PAW files. A threshold shift is the vacuum step of a blank, which is the same stack with a layer of HfO₂, less this stack's.", "check_against_measurements": "This method missed its check: for six elements, differences between mean shifts were 0.32 V off, where 0.25 was allowed and predicting no change gives 0.44. That supports a large change's direction, and not its size. The other quantities are unchecked. No measured shift was compared for Be. No measured shift was compared for Ra.", "limits": "There is no silicon channel, gate metal or fixed charge, and the layer was put at the interface by hand. The potentials have no explicit long-range electrostatics. PET-MAD's energies favour large dipoles more than r²SCAN's do, so it probably exaggerates differences between layers. The slab's free faces can set its gap. The melt's height is fixed by an assumed volume for each oxide, which the added thickness mostly repeats.", "note": "This is one small glass. Its step scatters from glass to glass by 0.6 to 1.2 V, depending on the layer, so only the mean of many is a prediction. A state's shares are as the DFT code divides it among the atoms, and another division would give other shares.", "zero_of_the_shifts": "The blank only adds HfO₂ to HfO₂, which should shift nothing, yet its vacuum step lies 0.26 ± 0.05 V from that of the stack with no layer, for an unknown cause. So the zero of these shifts is unsure by about that much, and those from the blank were mostly more negative than the measured ones.", "threshold_shift_of_all_cells_V": {"mean": -0.628, "standard_error": 0.077, "cells": 128, "mean_from_the_stack_with_no_layer": -0.363}, "r2SCAN": {"vacuum_step_hafnia_less_silica_eV": -0.619, "slab_gap_eV": 3.497, "highest_filled_state_shares": {"O": 0.96, "Si": 0.0, "Hf": 0.04, "Ra": 0.0, "Be": 0.0}, "lowest_empty_state_shares": {"O": 0.47, "Si": 0.02, "Hf": 0.43, "Ra": 0.06, "Be": 0.01}, "threshold_shift_V": -0.906, "largest_force_left_eV_per_angstrom": 0.068, "dopants": {"Be": {"effective_coordination_number": 3.18, "oxygen_bond_angstrom": 1.574, "share_of_its_oxygens_on_Si": 0.5, "share_of_its_oxygens_on_Hf": 0.5}, "Ra": {"effective_coordination_number": 6.26, "oxygen_bond_angstrom": 2.79, "share_of_its_oxygens_on_Si": 0.35, "share_of_its_oxygens_on_Hf": 0.65}}, "Si_O_Si_bridges": 41, "oxygens_on_one_Si": 13, "O_O_bonds": 0}, "structure_from_the_learned_potentials": {"cell_angstrom": [10.5, 10.5, 29.0], "elements": "O Si Si O O O Si O O O O Si O Si Si O Si Si O O O Si Si O O O O O O O O O Si O O O Si Si O O O Si O O O O Si O Si O Si O O O O Si O O Si Si O O Si Si O O Si O Si O O O Hf O O Hf O O Hf O O O Hf Hf Hf O O Hf O O Hf O O Hf O O O Hf O O O O O O Hf Hf O O O O O O O O O O O Hf Hf O O O O O O Hf Hf O O Hf O O Hf Hf Hf O O O O Hf O Hf Hf Hf O O Ra Be O O Ra Be Be Ra Be O O O O Ra", "tags": "1101111001111010111110111011011110010100000000110000011001111100100100001221221122211221221112221111111221112112122212211121221222112222211112211111111111111111", "positions_angstrom": [[1.531, 2.566, 9.688], [1.706, 9.051, 9.537], [0.545, 3.571, 8.917], [1.386, 1.461, 12.014], [10.187, 4.307, 10.09], [0.391, 0.901, 14.343], [4.021, 6.124, 13.839], [4.433, 6.752, 5.33], [5.133, 9.379, 5.826], [5.598, 10.212, 10.635], [4.865, 5.385, 9.597], [8.717, 4.927, 10.455], [3.925, 9.852, 12.734], [8.955, 9.348, 6.966], [9.759, 10.355, 13.885], [5.259, 4.156, 5.386], [0.55, 7.957, 12.095], [8.271, 9.546, 12.043], [1.765, 8.447, 12.978], [3.454, 5.833, 12.357], [8.654, 6.825, 14.002], [8.358, 6.497, 8.22], [4.408, 9.274, 11.189], [2.578, 2.598, 14.112], [5.636, 6.094, 14.011], [4.256, 7.725, 7.767], [8.788, 6.429, 9.792], [0.757, 8.159, 10.541], [6.817, 6.023, 8.144], [8.63, 4.908, 12.08], [2.516, 9.886, 15.101], [8.436, 0.357, 13.061], [5.76, 0.882, 9.451], [9.848, 2.943, 7.942], [9.446, 10.3, 8.18], [4.756, 7.747, 11.396], [4.066, 5.213, 5.764], [0.819, 1.331, 10.537], [5.896, 3.523, 7.796], [5.955, 1.586, 5.871], [10.474, 4.151, 5.653], [6.244, 3.152, 6.25], [1.408, 8.662, 8.003], [2.59, 8.597, 5.763], [10.284, 9.016, 6.041], [8.441, 7.936, 7.54], [9.482, 5.636, 13.23], [9.712, 1.48, 10.37], [6.064, 0.06, 6.484], [7.864, 3.404, 6.064], [1.165, 8.214, 6.47], [2.559, 4.74, 5.316], [1.379, 4.453, 7.819], [7.37, 1.206, 9.3], [1.128, 0.041, 9.689], [1.242, 4.994, 6.268], [0.971, 6.608, 6.299], [2.834, 6.607, 9.748], [2.991, 9.026, 13.822], [8.767, 0.469, 9.496], [4.921, 2.122, 9.917], [7.326, 4.254, 9.924], [9.262, 3.897, 6.728], [3.867, 6.323, 8.557], [3.182, 9.32, 10.126], [5.434, 0.229, 7.984], [4.122, 8.143, 6.169], [8.483, 9.697, 10.492], [6.134, 4.733, 8.857], [9.126, 5.378, 7.37], [7.634, 10.082, 6.327], [3.843, 5.244, 7.363], [9.323, 6.215, 15.98], [5.566, 7.618, 21.867], [5.565, 10.341, 21.674], [3.291, 2.514, 18.413], [9.066, 7.617, 21.866], [7.318, 5.131, 23.628], [6.816, 7.664, 14.28], [1.397, 9.026, 17.698], [9.068, 10.341, 21.674], [0.315, 2.691, 23.678], [9.066, 3.838, 23.255], [0.135, 7.505, 18.469], [9.132, 10.189, 19.59], [3.815, 5.132, 23.629], [9.064, 2.367, 21.866], [5.387, 10.02, 19.45], [3.815, 7.94, 23.68], [7.316, 2.69, 23.684], [7.835, 9.915, 16.536], [7.264, 9.053, 19.88], [7.258, 1.325, 16.62], [9.067, 9.088, 23.257], [0.316, 7.94, 23.68], [0.317, 10.382, 23.631], [9.551, 9.574, 15.276], [1.982, 10.192, 19.561], [9.668, 0.5, 17.557], [7.659, 7.426, 16.176], [7.241, 6.329, 20.091], [1.954, 1.01, 17.795], [0.88, 6.203, 19.747], [0.315, 5.132, 23.629], [2.067, 3.838, 23.255], [7.32, 7.49, 18.448], [3.771, 5.948, 19.98], [5.006, 3.301, 19.105], [7.316, 10.38, 23.631], [3.54, 1.063, 20.042], [6.251, 9.191, 17.667], [9.068, 5.091, 21.671], [7.442, 1.166, 19.809], [2.067, 10.34, 21.674], [5.567, 5.092, 21.672], [5.567, 2.367, 21.868], [9.056, 6.158, 18.0], [5.567, 3.838, 23.255], [7.316, 6.503, 22.155], [3.796, 7.715, 14.383], [5.725, 6.34, 17.973], [3.694, 9.033, 19.305], [2.067, 2.366, 21.866], [8.962, 8.738, 18.026], [3.816, 2.691, 23.681], [3.816, 1.251, 22.157], [5.667, 5.127, 19.562], [7.317, 7.939, 23.682], [2.065, 5.091, 21.672], [2.066, 9.087, 23.256], [0.252, 1.029, 20.046], [0.25, 8.958, 19.926], [0.315, 6.502, 22.154], [5.567, 9.088, 23.257], [0.315, 1.252, 22.156], [2.066, 7.618, 21.864], [3.816, 10.382, 23.632], [6.638, 9.538, 14.956], [2.162, 3.962, 19.078], [0.817, 0.001, 16.516], [0.515, 6.932, 16.493], [7.315, 1.252, 22.157], [3.816, 6.503, 22.154], [6.65, 2.239, 18.327], [3.301, 5.152, 14.891], [9.905, 9.112, 12.644], [3.552, 3.322, 11.494], [1.489, 1.734, 13.533], [7.237, 8.466, 12.487], [7.364, 4.009, 18.643], [3.412, 6.961, 17.237], [2.288, 5.237, 20.033], [3.028, 3.636, 15.19], [9.901, 3.769, 19.38], [3.732, 6.674, 11.074], [0.175, 6.45, 12.468], [5.017, 0.99, 18.037], [3.572, 3.075, 16.524], [9.867, 4.805, 14.562], [4.807, 0.959, 15.299]]}, "structure_after_r2SCAN": {"cell_angstrom": [10.5, 10.5, 29.0], "elements": "O Si Si O O O Si O O O O Si O Si Si O Si Si O O O Si Si O O O O O O O O O Si O O O Si Si O O O Si O O O O Si O Si O Si O O O O Si O O Si Si O O Si Si O O Si O Si O O O Hf O O Hf O O Hf O O O Hf Hf Hf O O Hf O O Hf O O Hf O O O Hf O O O O O O Hf Hf O O O O O O O O O O O Hf Hf O O O O O O Hf Hf O O Hf O O Hf Hf Hf O O O O Hf O Hf Hf Hf O O Ra Be O O Ra Be Be Ra Be O O O O Ra", "tags": "1101111001111010111110111011011110010100000000110000011001111100100100001221221122211221221112221111111221112112122212211121221222112222211112211111111111111111", "positions_angstrom": [[1.499, 2.51, 9.65], [1.711, 8.993, 9.554], [0.545, 3.571, 8.917], [1.335, 1.442, 12.007], [10.203, 4.314, 10.079], [0.472, 0.674, 14.322], [4.116, 5.927, 13.782], [4.433, 6.752, 5.33], [5.133, 9.379, 5.826], [5.599, 10.172, 10.634], [4.863, 5.382, 9.594], [8.717, 4.899, 10.429], [3.955, 9.693, 12.731], [8.955, 9.348, 6.966], [9.824, 10.149, 13.867], [5.259, 4.156, 5.386], [0.631, 7.764, 12.074], [8.361, 9.366, 12.006], [1.847, 8.192, 12.987], [3.5, 5.744, 12.304], [8.731, 6.633, 13.966], [8.358, 6.497, 8.22], [4.43, 9.194, 11.166], [2.646, 2.411, 14.079], [5.733, 5.837, 13.86], [4.256, 7.725, 7.767], [8.784, 6.414, 9.791], [0.804, 8.039, 10.528], [6.817, 6.023, 8.144], [8.614, 4.791, 12.041], [2.591, 9.629, 15.102], [8.517, 0.164, 13.033], [5.763, 0.848, 9.465], [9.848, 2.943, 7.942], [9.446, 10.3, 8.18], [4.814, 7.67, 11.292], [4.066, 5.213, 5.764], [0.783, 1.299, 10.532], [5.896, 3.523, 7.796], [5.955, 1.586, 5.871], [10.474, 4.151, 5.653], [6.244, 3.152, 6.25], [1.408, 8.662, 8.003], [2.59, 8.597, 5.763], [10.284, 9.016, 6.041], [8.441, 7.936, 7.54], [9.534, 5.45, 13.182], [9.682, 1.475, 10.361], [6.064, 0.06, 6.484], [7.864, 3.404, 6.064], [1.165, 8.214, 6.47], [2.559, 4.74, 5.316], [1.379, 4.453, 7.819], [7.368, 1.152, 9.311], [1.073, -0.045, 9.767], [1.242, 4.994, 6.268], [0.971, 6.608, 6.299], [2.829, 6.602, 9.729], [3.075, 8.803, 13.815], [8.766, 0.432, 9.509], [4.946, 2.1, 9.925], [7.339, 4.227, 9.88], [9.262, 3.897, 6.728], [3.867, 6.323, 8.557], [3.187, 9.303, 10.124], [5.434, 0.229, 7.984], [4.122, 8.143, 6.169], [8.534, 9.629, 10.466], [6.134, 4.733, 8.857], [9.126, 5.378, 7.37], [7.634, 10.082, 6.327], [3.843, 5.244, 7.363], [9.291, 5.907, 15.933], [5.556, 7.244, 21.789], [5.555, 9.967, 21.596], [3.294, 2.199, 18.349], [9.055, 7.243, 21.788], [7.307, 4.757, 23.55], [6.864, 7.446, 14.186], [1.383, 8.696, 17.658], [9.058, 9.966, 21.596], [0.305, 2.316, 23.6], [9.055, 3.464, 23.177], [0.095, 7.17, 18.421], [9.131, 9.867, 19.517], [3.804, 4.758, 23.551], [9.054, 1.992, 21.788], [5.362, 9.714, 19.352], [3.805, 7.566, 23.603], [7.305, 2.316, 23.606], [7.83, 9.622, 16.478], [7.229, 8.722, 19.814], [7.28, 1.03, 16.559], [9.057, 8.713, 23.179], [0.306, 7.565, 23.602], [0.306, 10.008, 23.553], [9.594, 9.324, 15.22], [1.983, 9.846, 19.491], [9.68, 0.166, 17.511], [7.657, 7.162, 16.094], [7.204, 6.002, 20.013], [1.963, 0.688, 17.76], [0.862, 5.856, 19.676], [0.304, 4.758, 23.551], [2.056, 3.463, 23.177], [7.278, 7.171, 18.378], [3.742, 5.603, 19.897], [5.002, 2.95, 19.098], [7.305, 10.006, 23.553], [3.559, 0.695, 19.972], [6.248, 8.906, 17.587], [9.057, 4.717, 21.593], [7.445, 0.847, 19.728], [2.056, 9.966, 21.596], [5.556, 4.718, 21.595], [5.556, 1.992, 21.79], [9.026, 5.844, 17.938], [5.556, 3.464, 23.178], [7.305, 6.128, 22.077], [3.948, 7.514, 14.342], [5.693, 6.037, 17.896], [3.694, 8.693, 19.219], [2.056, 1.992, 21.788], [8.943, 8.414, 17.974], [3.806, 2.316, 23.604], [3.805, 0.877, 22.079], [5.639, 4.806, 19.468], [7.306, 7.565, 23.605], [2.055, 4.717, 21.594], [2.056, 8.713, 23.178], [0.255, 0.68, 19.978], [0.23, 8.615, 19.866], [0.305, 6.128, 22.076], [5.556, 8.714, 23.179], [0.304, 0.877, 22.078], [2.055, 7.244, 21.786], [3.805, 10.007, 23.554], [6.671, 9.301, 14.861], [2.136, 3.604, 19.03], [0.848, -0.312, 16.487], [0.477, 6.631, 16.425], [7.305, 0.878, 22.079], [3.805, 6.128, 22.077], [6.632, 1.922, 18.264], [3.408, 4.935, 14.824], [9.987, 8.92, 12.605], [3.476, 3.228, 11.514], [1.514, 1.591, 13.531], [7.353, 8.242, 12.396], [7.318, 3.705, 18.49], [3.365, 6.73, 17.175], [2.267, 4.889, 19.953], [3.089, 3.434, 15.158], [9.887, 3.418, 19.339], [3.799, 6.574, 11.03], [0.22, 6.254, 12.399], [4.999, 0.691, 17.934], [3.584, 2.848, 16.491], [9.907, 4.556, 14.467], [4.871, 0.819, 15.158]]}, "run_times": ["melt and quench of 2 cells with the learned potential PET-MAD, 64 runs (160 atoms): 2,158 to 6,108 s each on 4 vCPUs (AMD EPYC, Intel Xeon).", "r²SCAN relaxation, 128 runs (160 atoms): 242 to 1,417 s each on 16 vCPUs (AMD EPYC, Intel Xeon).", "HSE06 single point, 4 runs (160 atoms): 644 to 973 s each on 16 vCPUs (AMD EPYC, Intel Xeon)."]}